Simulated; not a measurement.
{"formula": "CaZn2N2", "space_group": "P-3m1", "property": "an insulator's quasiparticle gap, as photoemission measures it", "method": {"name": "G₀W₀, starting from the crystal as relaxed in r²SCAN", "program": "dft", "settings": {"start": "PBE"}, "as_run": ["G₀W₀ from PBE, by the DFT code, on the structure that r²SCAN relaxed in the DFT code, with the screening's full dependence on frequency and without spin–orbit coupling or phonons. G₀W₀'s gap includes the effect of the self-energy's off-diagonal terms."], "by_quantity": ["band gap, least direct gap: G₀W₀ from PBE"], "in_general": "One step of many-body perturbation theory corrects a starting functional's band edges for screened exchange and correlation. Excitons, phonons and spin–orbit coupling, which usually lower absorption edges, are left out. Started from r²SCAN it averaged 0.1 eV above 24 simple solids' measured gaps, and started from HSE06 0.3, scattering by 0.2. Those tests extrapolated the basis, where this calculation takes the DFT code's correction for it, and their errors needn't hold where compact d or f levels form a band edge. None of these tests had the self-energy's off-diagonal terms. The DFT code calculates the quasiparticle levels. Our own scripts extrapolate them in k-points, apply the DFT code's correction for the incomplete basis and the effect of its off-diagonal terms, interpolate the corrections onto the crystal's denser bands, and for heavy atoms may estimate spin–orbit coupling from its effect in r²SCAN.", "caveats": ["One step of GW depends on its start. From PBE it usually leaves gaps too narrow, most with shallow filled d levels, or where it more than doubles PBE's gap."]}, "caution": "Some of these results are doubtful; see the notes after them.", "structure": {"cell": {"a": 3.44, "c": 5.977}, "sites": [["Ca", "1a", 0, 0, 0], ["Zn", "2d", "1/3", "2/3", 0.3617], ["N", "2d", "1/3", "2/3", 0.7387]], "relaxed_in": "r²SCAN", "starting_structure": "a calculated one from the Materials Project"}, "values": {"band_gap_by_G₀W₀_from_PBE_in_eV": 1.9, "least_direct_gap_by_G₀W₀_from_PBE_in_eV": 1.9, "excess_of_the_least_direct_gap_over_the_band_gap_by_G₀W₀_from_PBE_in_eV": 0}, "notes_on_the_results": {"notes": ["G₀W₀ from PBE, by the DFT code, on the structure that r²SCAN relaxed in the DFT code, with the screening's full dependence on frequency and without spin–orbit coupling or phonons. G₀W₀'s gap includes the effect of the self-energy's off-diagonal terms.", "Band gap by G₀W₀: 1.90 eV, direct, at Γ.", "In PBE, G₀W₀'s two edge states lie 0.76 eV apart. With bare exact exchange in place of PBE's exchange and correlation they would lie 8.3 eV apart, so screening and the bands' mixing together take back 6.4 eV. The quasiparticles' weights Z are 0.74 at the top and 0.77 at the bottom.", "Convergence: 288 k-points, with the screening and the empty bands cut off at 100 eV, give an unconverged 1.54 eV between the two states that form the edges once the basis is corrected, but before the bands mix. Extrapolating the mesh, from 144 and 288 points, changes that by +0.06 eV. The DFT code's own correction for the incomplete basis, taken from two further runs on that finer mesh, one without it and one with it and with the program's own choice of bands and screening cutoff, changes it by +0.34 eV. The self-energy's off-diagonal terms, which let the bands mix, are from one more run on that mesh, and change the gap by −0.04 eV. The numerical error is about ±0.25 eV, mostly from the basis. That error's share from the basis isn't measured for this crystal, but is taken as 40% of the correction, and at least 0.25 eV. That of the mixing isn't estimated, and is left out.", "Where PBE mixes Zn's filled 3d levels into the valence top, the off-diagonal terms can undo part of that and raise the top, though no second code has checked by how much. The weights Z, the gaps between the same states and any remark on the bands' order are for the states before they mix. The compact d levels of Zn converge very slowly with the basis in GW, so where they form a band edge, the gap rests on the DFT code's correction for that basis, and may be off by a few tenths of an eV. But its accuracy isn't established for Zn, where the error may be larger. Spin–orbit coupling changes r²SCAN's gap by under 0.02 eV.", "The self-energy's off-diagonal terms, which G₀W₀ usually leaves out, are included here. They change its band gap by −0.04 eV, and that figure may be off by an amount that isn't measured for this crystal."], "on_the_method": {"caveats": ["Where PBE mixes Zn's filled 3d levels into the valence top, the off-diagonal terms can undo part of that and raise the top, though no second code has checked by how much. The weights Z, the gaps between the same states and any remark on the bands' order are for the states before they mix. The compact d levels of Zn converge very slowly with the basis in GW, so where they form a band edge, the gap rests on the DFT code's correction for that basis, and may be off by a few tenths of an eV. But its accuracy isn't established for Zn, where the error may be larger.", "The self-energy's off-diagonal terms, which G₀W₀ usually leaves out, are included here. They change its band gap by −0.04 eV, and that figure may be off by an amount that isn't measured for this crystal.", "The numerical error is about ±0.25 eV, mostly from the basis. That error's share from the basis isn't measured for this crystal, but is taken as 40% of the correction, and at least 0.25 eV. That of the mixing isn't estimated, and is left out."], "uncertainty_of_the_calculation": {"band gap": "0.25 eV"}}}, "run_times": {"this_calculation": ["G₀W₀@PBE quasiparticle energies with their ground state (5 atoms, 144 k-points, 161 bands, 100 eV screening cutoff): 61 s on 4 vCPUs (AMD EPYC).", "G₀W₀@PBE quasiparticle energies with their ground state (5 atoms, 288 k-points, 161 bands, 100 eV screening cutoff): 2.5 min on 16 vCPUs (AMD EPYC).", "G₀W₀@PBE quasiparticle energies without the basis correction, with their ground state (5 atoms, 288 k-points, 161 bands, 100 eV screening cutoff): 62 s on 4 vCPUs (Intel Xeon).", "G₀W₀@PBE quasiparticle energies with the basis correction, with their ground state (5 atoms, 288 k-points, 115 bands, 100 eV screening cutoff): 51 s on 4 vCPUs (Intel Xeon).", "G₀W₀@PBE quasiparticle energies with the basis correction and off-diagonal terms, with their ground state (5 atoms, 288 k-points, 115 bands, 100 eV screening cutoff): 4.0 min on 4 vCPUs (Intel Xeon).", "r²SCAN single point with band energies (5 atoms, 196 k-points, bands at 51 k-points): 3 s on 4 vCPUs (AMD EPYC).", "r²SCAN+SOC single point with band energies (5 atoms, 196 k-points, with a search for the band edges over many further k-points): 4 s on 16 vCPUs (AMD EPYC).", "Together these used 68 vCPU-minutes."]}}